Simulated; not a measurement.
{"film": "Al3Sc", "face": "Al₃Sc(111)", "precursor": "Sc(acac)3", "co_reactants": ["AlH(CH3)2"], "abbreviations": {"Hacac": "acetylacetone (enol), C5H8O2", "acac": "acetylacetonate, C5H7O2"}, "about": "A calculated cycle of thermal atomic layer deposition (ALD), in growth on one face of the film itself, so it says nothing of nucleation on another material. Its values are calculated, and use a measurement only where they say so. The precursor and the process may never have been tried, and volatility wasn't calculated. * marks an adsorbed species, (g) a gas and (s) a solid. Formulas show which atoms are joined, and no multiple bonds.", "caveat": "In rev-vdW-DF2's tests of this slab with Cl, CO and an adatom, a finer k-mesh than the energies' moved an energy of adsorption by up to 0.03 eV (2.3%), a wider cell (where the site was the same) by 0.04 eV (2.8%), and more held layers by 0.11 eV (7.6%), where the percentages are of those energies' mean size.", "series": ["Thermal ALD on Al₃Sc(111) with AlH(CH3)2, in which the metal's precursor changes", "Thermal ALD on Al₃Sc(111) from Sc(acac)3, in which the co-reactant changes", "Thermal ALD from Sc(acac)3 and AlH(CH3)2, in which the film or its face changes"], "conditions": "Sc(acac)3 at 10 Pa for 2 s, then AlH(CH3)2 at 100 Pa for 10 s, each followed by 5 s in vacuum. Single AlH(CH3)2 units are in equilibrium with larger molecules, which are taken to land as such units with no barrier.", "method": {"slab": "The slab was cut from the crystal at rev-vdW-DF2's lattice (a = 4.094 Å), and is 7.3 Å thick, with its lowest 50% of atoms held and Al and Sc outermost. In rev-vdW-DF2 it had the lowest surface energy of 9 endings of 5 low-index faces that aren't polar, each in its smallest cell, at chemical potentials midway between those of the film's equilibria with its two neighbouring solids.", "dft": "Plane-wave PAW DFT in our DFT code. Each adsorbed fragment and each step was calculated alone on a slab about 11 to 14 Å wide. Learned potentials proposed poses and paths, and rev-vdW-DF2 gave the structures and the adsorbates' harmonic vibrations. r²SCAN+rVV10, optB88-vdW and RPBE are single points on those. optB88-vdW is close kin to rev-vdW-DF2, so their agreement shows little. RPBE has no dispersion, and can leave a molecule unbound on those structures, which acts as a false barrier to its landing, so its kinetics means little for bulky precursors.", "network": "The steps were listed by rule: the loss of each ligand, the scissions of small fragments, chosen transfers of H and of ligands, and the ways to volatile products. A step outside that list may be faster. A metal complex or silane that any of our cycles doses is taken only in the pose in which it lands, even where a step makes it on the face. Some have a form that is lower by 0.2 to about 2 eV, so such a step can be far too slow. A larger ligand breaks down only by the one or two routes that a rough search with the learned potential PET-MAD found easiest, and takes H in one order. That choice matters: for one Ru precursor, adding other cycles' carbon fragments cut the growth 7 to 600 times, and the precursor's own deposition thousands of times. The co-reactant by itself runs on all this cycle's steps, which depend on the precursor's ligands, so its own deposit, and whether growth counts as self-limited, can differ greatly between cycles on one face.", "rates": "Harmonic transition-state theory, on the adsorbates' own modes less a saddle's lowest, with those under 50 cm⁻¹ raised to that, and ideal gases with their full entropy. There's no tunnelling, and equivalent paths count once. Diffusion and a molecule's landing in its adsorbed state are assumed to have no barrier. An atom joins or leaves a solid, with no barrier, as a bare adatom. On a flat face a lone one usually lies well above the solid, so the last ligand may leave more easily at a real step or island. A metal atom can also do so with one of the face's O, as at a kink, and in a further run with one halogen. Either can give etching, which may or may not be real. Where DFT's layers of a compound film's own elements, or of Al or Zn, gather into islands, atoms also pass straight between those and the solids, which can speed etching as well as growth, though a step's values are a lone adatom's. Other atoms first have to leave theirs.", "simulation": "Our own mean-field rate equations, with 15 sites a nm² and nothing fitted to measurements, ran from the clean face for up to 100 cycles. Residues can go on building up for thousands, so even a growth that isn't marked as still changing may later fall, or stop. By-products never return, one with a metal, Si or B but no C or H leaves no faster than its vapour pressure in that functional allows (where it isn't also a reactant, and the calculated solids and 100 Pa of O2 can make it up; RPBE's is often many powers of ten above the others', and can give false etching), and the face keeps its structure. In a cycle, residues stay on top and block the face, and a solid that their chemical potentials favour is only noted. The precursor was also run by itself, on the steps that all its cycles on this face share, and once more with its metal's carbides, nitrides, oxides and phosphides free to grow and one atomic layer of the film within reach. Any carbon of its own can also become graphite, with no barrier, in a third such run, and in no other. In those three its own O, and its N except on a nitride, are crowded as its other fragments are. No other solid has a surface of its own, so the model can miss the growth of an oxide that ends a real window. The cycles ended sooner only where they repeated exactly, or were very slow to integrate. Any others are marked as still changing if their deposit varied by over 5% plus 0.005 atoms a nm² in the last 30, unless they swing. A swing's mean can depend on the time steps. The metal and each calculated compound of the film's two elements can grow, with no barrier to nucleation or to mixing, though a bare metal atom reaches a compound only through its pure solid, and one atomic layer of the earlier film can react in each cycle, or in the whole of a reactant's run by itself. Many windows rest on that depth. Bare foreign adatoms that are under 1e-20 a site name no solid, unless the face also holds islands of them, or bare carbon chains.", "crowding": "A fragment's binding weakens as in DFT's layers of it, or of one with the same two or more atoms other than H, and steeply beyond the densest, which a small cell can make too sharp for a large ligand. Any other, and NH3, is raised by the layer's spreading pressure times its van der Waals footprint, and if it's volatile by at most its binding. Any attraction in DFT's layers is left out, unless single atoms gather into islands. A gas with a calculated vapour pressure counts as volatile above 1e-4 Pa, a sharp switch that can itself start or stop the growth. Only this cycle's own layers lend their curves, so another cycle on this face may crowd the same fragment differently. A molecule that may lie on top of the layer takes almost no room, so one that evaporates slowly can pile up past a layer. A metal complex's saddle is raised as its reactants are, and any other by the mean of its two sides. There are no hydrogen bonds between unlike species, so NH3 and H2O are hindered too much. In 5678 of our rev-vdW-DF2 calculations of a fragment or a saddle in a layer of another, made after this rule was chosen, the mean rise was 0.52 eV, and 0.80 eV by this rule, whose mean error was 0.50 eV (77% of the rises' mean size). 40% of those layers were of O, CO, Cl or F, and 75% on pure metals. A full layer can jam, since a step's products need their whole size in it, which can give a false lack of growth. Growth can be very sensitive to those sizes: making one residue 7% smaller cut one cycle's a hundredfold, and giving fragments that differ only in H their own sizes, in place of one, moved some onsets by over 200 K, in several functionals alike. The model also assumes that H crowds only H, that bare metal atoms crowd only each other, that a co-reactant's own O, N, halogen, Si, B, Al or Zn species crowd only each other (but for O beside a halide or oxide precursor), and that all the rest crowd each other. In DFT's layers those groups do crowd each other. The assumption stands in for a real layer's defects and for reactions on top of it, so the groups' amounts can add up to more than a real face holds. One further run has a single group. Where a layer was calculated in two cells, and its lone fragment binds more strongly in the wider one than in the narrower, that gain is left out, as is any smaller repulsion."}, "checks_against_measurements": ["This model missed our pass mark against published processes (70% of each outcome right, and temperatures within 50 K, better than guessing their median and 75% in order). So did an earlier version, whose cases guided its changes. It ran at its own doses, on flat faces, and is fitted to no case, but wasn't built blind to any. Growth counted, self-limited or not, at any temperature that the paper tried, unless one foreign solid stayed favoured. The figures are rev-vdW-DF2's. Its new cases are too few for a pass. Of 6 processes that grew the metal, it grew it in 3, but all of those are just old cases with one more dose. In 6 that grew an oxide or a nitride, it grew no metal, but nothing else either. For 7 precursors, its temperatures of decomposition were a mean 219 K from the published ones (42% of the absolute temperature; +162 K with its sign), or 120 K (23%; +40 K) if their carbon can become graphite, against 85 K for guessing their median. Many of the published ones are only upper bounds, and one is disputed. On the old cases, which are no test of the changes, it grew the metal in 19 of the 24 that did (RPBE in 4, and rev-vdW-DF2 in 2 if every adsorbate crowds every other), and wrongly in 3 of the 11 that didn't. It was off by 78 K (16%; +58 K) in 18 lowest reported temperatures of growth, against 47 K for guessing, and by 267 K (50%; +255 K) in 8 of decomposition, or 126 K (24%; +37 K) with graphite, against 86 K. Temperatures outside 50 to 650 °C count as those ends, and without graphite 9 of the 15 precursors didn't decompose below 650 °C. Most of the processes that grew the metal burn the ligands of Ru, Rh or Ir, and none confirms the model's growth from a chloride, or of a silicide or an aluminide.", "Against the tabulated enthalpies of 26 whole reactions of 12 precursors (halides, carbonyls and RuO₄), for each molecule of precursor, the mean absolute error was 1.57 eV (47% of the mean size) in rev-vdW-DF2, 1.59 (47%) in r²SCAN+rVV10, 1.94 (57%) in optB88-vdW and 1.76 (52%) in RPBE. Every one was too far uphill in every method, so the methods' spread doesn't show this error. VASP repeated three of them in all but RPBE, and was a further 0.05 to 0.36 eV uphill (2% to 13% of the error). In rev-vdW-DF2, 93 differences between them of over 0.3 eV (5.1 on average) were 15% off, and 95% had the right sign. So rev-vdW-DF2 missed our pass mark (0.5 eV and 15%). For 3 that burn two precursors' ligands, the mean absolute error was 5.53 eV (8.9% of the mean size) in rev-vdW-DF2, 4.46 (7.1%) in r²SCAN+rVV10, 5.67 (9.1%) in optB88-vdW and 4.88 (7.8%) in RPBE. So rev-vdW-DF2 missed our pass mark (the same).", "Against 15 barriers of small molecules on Ru, Rh, Ir and NiAl, derived from measurements (three are those of functionals that match molecular beams, one of them RPBE), the mean absolute error was 0.41 eV (46% of the mean size) in rev-vdW-DF2, 0.50 (55%) in r²SCAN+rVV10, 0.35 (39%) in optB88-vdW and 0.16 (18%) in RPBE. On average rev-vdW-DF2 put the 7 from the gas 0.56 eV (77%) too low, the 5 splittings on the surface 0.29 eV (31%) too low and the 3 recombinations 0.28 eV (22%) too high. In rev-vdW-DF2, 29 differences between them of over 0.2 eV (0.87 on average) were 58% off, and 86% had the right sign. So rev-vdW-DF2 missed our pass mark (0.2 eV and 25%, with differences under 50% off and 85% right in sign). RPBE met it. Trends between faces are barely tested. No measured case had a halogen, a precursor or a large ligand, or was on Mo or a silicide.", "Against 9 binding energies of H, O and small molecules on Ru, Rh and Ir, derived from measurements, the mean absolute error was 0.33 eV (29% of the mean size) in rev-vdW-DF2, 0.49 (43%) in r²SCAN+rVV10, 0.33 (29%) in optB88-vdW and 0.29 (25%) in RPBE. In rev-vdW-DF2, all of them were too strong. RPBE's error is mostly that of NH₃ and two alkanes, which it binds too weakly or not at all. In rev-vdW-DF2, 7 differences between them of over 0.2 eV (0.61 on average) were 25% off, and 100% had the right sign. So rev-vdW-DF2 missed our pass mark (0.2 eV and 25%, with differences under 50% off and 85% right in sign). Trends between faces are barely tested. No measured case had a halogen, a precursor or a large ligand, or was on Mo or a compound."], "this_network": {"fragments": 68, "steps": {"with a saddle": 99, "with no saddle on their lowest proposed path": 3}, "layers": 14}, "how_steps_are_given": "Each functional's list is the reaction energy and the barrier (electronic, in eV), and log10 of the rate constant per second at 200, 300 and 400 °C. All are for the bare face, and count from reactants that lie apart, so crowding changes them. A rate is the constant times each reactant's coverage, and a landing's is for one site at its dose's pressure. The bonds and the prefactor are rev-vdW-DF2's, and the prefactor goes with the electronic barrier at 300 °C. The lists of fastest steps rank only scissions, chosen transfers and desorption, and not additions or most other reverse steps, which may be faster.", "cycle": {"simulation": "rev-vdW-DF2's at 400 °C", "outcome": "the cycles deposit an excess of the co-reactant's metal, with solid C favoured; the co-reactant by itself, from the clean face, goes on depositing its own metal", "route": "A closed route for one unit of film, which doesn't run at any useful rate. It's pieced together from the commonest steps in any of that simulation's cycles, with a preference for taking up a co-reactant and for ordinary by-products.", "net": {"reaction": "Sc(acac)3(g) + 3 [AlH(CH3)2]2(g) → Al3Sc(s) + 3 Al(acac)(CH3)2(g) + 6 CH4(g)", "electronic energy, and free energy at 200, 300 and 400 °C with each gas at 1 bar, in eV": {"rev-vdW-DF2": [-4.07, -6.29, -6.81, -7.32], "r²SCAN+rVV10": [-4.23, -6.45, -6.97, -7.48], "optB88-vdW": [-3.4, -5.61, -6.14, -6.64], "RPBE": [-4.24, -6.46, -6.98, -7.49]}, "agreement": "The functionals agree on the sign at 300 °C, where they differ by up to 0.84 eV, or 12% of its mean size.", "by_other_methods": {"about": "Enthalpy at 298 K, partly from measurement. The gases and the solid's free atoms are in each method, in Gaussians, with rev-vdW-DF2's vibrations. The atoms condense by their elements' measured enthalpies of sublimation (CRC Handbook, 2000), and a compound forms from its elements in rev-vdW-DF2. It has no spin–orbit coupling, whose lowering of a heavy atom would put deposition further downhill. No rate or simulation uses it. Against the tabulated enthalpies of 12 reductions of gaseous halides and oxides by H₂, the mean absolute error was 0.46 eV (20% of the mean size) in ωB97M-V, 0.55 (23%) in ωB97M(2) and 0.35 (15%) in CCSD(T). So ωB97M-V missed our pass mark (0.5 eV and 15%). On the 26 reactions by which the slabs' methods were checked, the mean absolute error was 0.72 eV (21% of the mean size) in ωB97M-V, 0.85 (25%) in ωB97M(2) and 0.32 (9.4%) in CCSD(T). On the 3 that burn ligands, the mean absolute error was 1.68 eV (2.7% of the mean size) in ωB97M-V, 1.68 (2.7%) in ωB97M(2) and 0.32 (2.1%) in CCSD(T) (on the 1 that gave a value). No scored case had Rh or Ir.", "enthalpy_at_25_°C_eV": {"ωB97M-V": -3.63, "ωB97M(2)": -3.51}}}, "doses": [{"dose": "Sc(acac)3", "sum": "2 Al(s) + Sc(acac)3(g) → 2 Al(acac)* + Sc(acac)*", "steps": [{"step": "Sc(acac)3(g) → Sc(acac)3*", "rev-vdW-DF2": [-2.92, 0.0, 3.6, 3.6, 3.6], "r²SCAN+rVV10": [-3.1, 0.0, 3.6, 3.6, 3.6], "optB88-vdW": [-3.14, 0.0, 3.6, 3.6, 3.6], "RPBE": [0.71, 0.71, -13.2, -11.9, -10.9]}, {"step": "Sc(acac)3* → Sc(acac)2* + acac*", "note": "Its top is the highest of several saddles.", "rev-vdW-DF2": [0.02, 0.54, 7.2, 8.2, 8.9], "r²SCAN+rVV10": [0.1, 0.72, 5.4, 6.7, 7.6], "optB88-vdW": [0.08, 0.58, 6.9, 7.9, 8.7], "RPBE": [0.12, 0.24, 10.4, 10.9, 11.2], "bonds_at_the_saddle": "Sc–O 3.33 Å", "log10_prefactor": 13.0}, {"step": "Sc(acac)2* → Sc(acac)* + acac*", "rev-vdW-DF2": [0.62, 0.76, 5.5, 7.0, 8.0], "r²SCAN+rVV10": [0.66, 0.83, 4.8, 6.4, 7.5], "optB88-vdW": [0.67, 0.76, 5.5, 7.0, 8.0], "RPBE": [-0.34, 0.06, 13.0, 13.1, 13.1], "bonds_at_the_saddle": "Sc–C 3.26 Å", "log10_prefactor": 13.7}, {"step": "Al(s) → Al*", "times": "2", "reaction_energy_eV": {"rev-vdW-DF2": 0.05, "r²SCAN+rVV10": 0.04, "optB88-vdW": -0.02, "RPBE": 0.1}}, {"step": "Al* + acac* → Al(acac)*", "times": "2", "note": "Its top is the highest of several saddles.", "rev-vdW-DF2": [0.1, 0.86, 3.0, 4.5, 5.6], "r²SCAN+rVV10": [0.09, 1.14, 0.0, 2.1, 3.5], "optB88-vdW": [0.13, 0.85, 3.1, 4.6, 5.7], "RPBE": [-0.4, 1.3, -1.6, 0.7, 2.4], "bonds_at_the_saddle": "Al–C 3.24 Å", "log10_prefactor": 12.1}]}, {"dose": "AlH(CH3)2", "sum": "2 Al(acac)* + Sc(acac)* + 3 [AlH(CH3)2]2(g) → Al3Sc(s) + 2 Al(s) + 3 Al(acac)(CH3)2(g) + 6 CH4(g)", "steps": [{"step": "Sc(acac)* → Sc* + acac*", "rev-vdW-DF2": [1.34, 1.82, -6.4, -3.1, -0.8], "r²SCAN+rVV10": [1.44, 2.01, -8.4, -4.8, -2.2], "optB88-vdW": [1.34, 1.81, -6.2, -3.0, -0.6], "RPBE": [1.9, 2.52, -13.9, -9.2, -6.0], "bonds_at_the_saddle": "Sc–C 3.76 Å", "log10_prefactor": 12.9}, {"step": "[AlH(CH3)2]2(g) → 2 AlH(CH3)2*", "times": "3", "rev-vdW-DF2": [-1.7, 0.0, 4.8, 4.4, 2.9], "r²SCAN+rVV10": [-1.87, 0.0, 4.9, 4.8, 4.2], "optB88-vdW": [-1.62, 0.0, 4.8, 4.5, 3.1], "RPBE": [-0.42, 0.0, 4.7, 2.9, 0.8]}, {"step": "AlH(CH3)2* → Al(CH3)2* + H*", "times": "3", "rev-vdW-DF2": [-0.3, 0.0, 12.9, 12.8, 12.8], "r²SCAN+rVV10": [-0.33, 0.0, 12.9, 12.8, 12.8], "optB88-vdW": [-0.31, 0.01, 12.8, 12.8, 12.8], "RPBE": [-0.32, 0.0, 12.9, 12.8, 12.8], "bonds_at_the_saddle": "Al–H 2.07 Å", "log10_prefactor": 12.8}, {"step": "AlH(CH3)2* → AlH(CH3)* + CH3*", "times": "3", "rev-vdW-DF2": [-0.2, 0.45, 7.7, 8.6, 9.2], "r²SCAN+rVV10": [-0.18, 0.53, 6.8, 7.9, 8.6], "optB88-vdW": [-0.2, 0.42, 8.0, 8.8, 9.4], "RPBE": [-0.15, 0.44, 7.8, 8.7, 9.3], "bonds_at_the_saddle": "Al–C 2.63 Å", "log10_prefactor": 12.5}, {"step": "AlH(CH3)* → Al(CH3)* + H*", "times": "3", "note": "Its lowest proposed path had no saddle. Any further barrier is the height of a pose on that path over the lowest one.", "rev-vdW-DF2": [-0.04, 0.4, 9.5, 10.2, 10.8], "r²SCAN+rVV10": [-0.17, 0.31, 10.4, 11.0, 11.4], "optB88-vdW": [-0.02, 0.42, 9.2, 10.0, 10.6], "RPBE": [-0.08, 0.37, 9.7, 10.4, 10.9], "log10_prefactor": 13.7}, {"step": "Sc* → Sc(s)", "reaction_energy_eV": {"rev-vdW-DF2": -0.43, "r²SCAN+rVV10": -0.4, "optB88-vdW": -0.45, "RPBE": -0.41}}, {"step": "Al(acac)* + CH3* → Al(acac)(CH3)*", "times": "2", "rev-vdW-DF2": [-0.5, 0.6, 6.5, 7.6, 8.4], "r²SCAN+rVV10": [-0.47, 0.64, 6.1, 7.3, 8.1], "optB88-vdW": [-0.61, 0.59, 6.6, 7.7, 8.4], "RPBE": [0.05, 0.7, 5.5, 6.8, 7.7], "bonds_at_the_saddle": "Al–C 2.36 Å", "log10_prefactor": 12.9}, {"step": "Al(acac)(CH3)* → Al(CH3)* + acac*", "times": "2", "note": "Its top is the highest of several saddles.", "rev-vdW-DF2": [0.13, 0.47, 7.5, 8.3, 9.0], "r²SCAN+rVV10": [0.09, 0.49, 7.3, 8.2, 8.8], "optB88-vdW": [0.2, 0.51, 7.0, 8.0, 8.6], "RPBE": [-0.18, 0.54, 6.7, 7.7, 8.4], "bonds_at_the_saddle": "Al–O 1.82 Å", "log10_prefactor": 12.5}, {"step": "Al(CH3)2* + acac* → Al(acac)(CH3)2*", "times": "3", "rev-vdW-DF2": [-0.03, 0.3, 8.6, 9.0, 9.4], "r²SCAN+rVV10": [-0.07, 0.29, 8.6, 9.1, 9.4], "optB88-vdW": [-0.12, 0.27, 8.9, 9.3, 9.6], "RPBE": [0.44, 0.8, 3.2, 4.6, 5.6], "bonds_at_the_saddle": "Al–O 2.56 Å", "log10_prefactor": 11.6}, {"step": "Al(acac)(CH3)2* → Al(acac)(CH3)2(g)", "times": "3", "rev-vdW-DF2": [1.51, 1.51, 4.1, 6.9, 8.8], "r²SCAN+rVV10": [1.59, 1.59, 3.2, 6.1, 8.2], "optB88-vdW": [1.64, 1.64, 2.7, 5.7, 7.8], "RPBE": [-0.57, 0.0, 13.0, 13.1, 13.1], "log10_prefactor": 20.1}, {"step": "Al(CH3)* → Al* + CH3*", "times": "5", "rev-vdW-DF2": [0.27, 1.21, 1.0, 3.1, 4.7], "r²SCAN+rVV10": [0.29, 1.36, -0.7, 1.8, 3.5], "optB88-vdW": [0.29, 1.19, 1.2, 3.3, 4.8], "RPBE": [0.53, 1.39, -0.9, 1.6, 3.3], "bonds_at_the_saddle": "Al–C 3.01 Å", "log10_prefactor": 13.8}, {"step": "CH3* + H* → CH4*", "times": "6", "rev-vdW-DF2": [-0.04, 1.33, 0.3, 2.8, 4.5], "r²SCAN+rVV10": [0.02, 1.48, -1.3, 1.5, 3.4], "optB88-vdW": [-0.05, 1.33, 0.3, 2.7, 4.5], "RPBE": [-0.32, 1.24, 1.3, 3.6, 5.2], "bonds_at_the_saddle": "C–H 1.77 Å", "log10_prefactor": 14.5}, {"step": "CH4* → CH4(g)", "times": "6", "rev-vdW-DF2": [0.19, 0.19, 11.5, 11.7, 11.8], "r²SCAN+rVV10": [0.2, 0.2, 11.3, 11.5, 11.7], "optB88-vdW": [0.21, 0.21, 11.3, 11.5, 11.6], "RPBE": [-0.1, 0.0, 13.0, 13.1, 13.1], "log10_prefactor": 13.3}, {"step": "1/2 Sc(s) + Al* → 1/2 ScAl2(s)", "times": "2", "reaction_energy_eV": {"rev-vdW-DF2": -0.8, "r²SCAN+rVV10": -0.86, "optB88-vdW": -0.74, "RPBE": -0.82}}, {"step": "ScAl2(s) + Al* → Al3Sc(s)", "reaction_energy_eV": {"rev-vdW-DF2": -0.48, "r²SCAN+rVV10": -0.39, "optB88-vdW": -0.41, "RPBE": -0.42}}, {"step": "Al* → Al(s)", "times": "2", "reaction_energy_eV": {"rev-vdW-DF2": -0.05, "r²SCAN+rVV10": -0.04, "optB88-vdW": 0.02, "RPBE": -0.1}}]}]}, "competing_reactions": {"fastest_steps_of_each_reactant_and_ligand": {"Sc(acac)3*": [{"step": "Sc(acac)3* → Sc(acac)2* + acac*", "values": "as above"}, {"step": "Sc(acac)3* → Sc(CH3C(O)CHC(CH2)O)(acac)2* + H*", "rev-vdW-DF2": [-0.19, 0.7, 5.9, 6.9, 7.6], "r²SCAN+rVV10": [-0.2, 0.69, 6.0, 7.0, 7.7], "optB88-vdW": [-0.16, 0.7, 5.8, 6.8, 7.6], "RPBE": [0.25, 1.12, 1.3, 3.1, 4.4], "bonds_at_the_saddle": "C–H 1.56 Å", "log10_prefactor": 13.0}, {"step": "Sc(acac)3* → Sc(acac)3(g)", "rev-vdW-DF2": [2.92, 2.92, -8.9, -3.4, 0.4], "r²SCAN+rVV10": [3.1, 3.1, -10.8, -5.0, -1.0], "optB88-vdW": [3.14, 3.14, -11.2, -5.3, -1.2], "RPBE": [-0.71, 0.0, 13.0, 13.1, 13.1], "log10_prefactor": 22.3}], "AlH(CH3)2*": [{"step": "AlH(CH3)2* → Al(CH3)2* + H*", "values": "as above"}, {"step": "AlH(CH3)2* → AlH(CH3)* + CH3*", "values": "as above"}, {"step": "AlH(CH3)2* → AlH(CH3)2(g)", "rev-vdW-DF2": [1.62, 1.62, 0.7, 3.6, 5.6], "r²SCAN+rVV10": [1.81, 1.81, -1.2, 2.0, 4.2], "optB88-vdW": [1.59, 1.59, 1.1, 3.9, 5.8], "RPBE": [0.89, 0.89, 8.6, 10.1, 11.1], "log10_prefactor": 17.9}], "acac*": [{"step": "acac* → CH3CCHC(CH3)O* + O*", "rev-vdW-DF2": [-1.69, 0.28, 9.7, 10.2, 10.5], "r²SCAN+rVV10": [-1.82, 0.28, 9.8, 10.2, 10.5], "optB88-vdW": [-1.75, 0.25, 10.0, 10.4, 10.7], "RPBE": [-1.32, 0.64, 5.9, 7.0, 7.8], "bonds_at_the_saddle": "C–O 1.76 Å", "log10_prefactor": 12.6}, {"step": "acac* → CH3C(O)CHC(CH2)O* + H*", "rev-vdW-DF2": [-0.06, 0.77, 5.8, 7.0, 7.8], "r²SCAN+rVV10": [-0.15, 0.78, 5.7, 6.9, 7.7], "optB88-vdW": [-0.1, 0.81, 5.5, 6.7, 7.5], "RPBE": [0.2, 1.09, 2.4, 4.2, 5.4], "bonds_at_the_saddle": "C–H 1.53 Å", "log10_prefactor": 13.8}], "CH3*": [{"step": "CH3* → CH2* + H*", "rev-vdW-DF2": [-0.32, 0.99, 3.8, 5.4, 6.5], "r²SCAN+rVV10": [-0.38, 1.02, 3.5, 5.1, 6.3], "optB88-vdW": [-0.34, 1.04, 3.2, 4.9, 6.1], "RPBE": [-0.17, 1.11, 2.5, 4.3, 5.6], "bonds_at_the_saddle": "C–H 1.59 Å", "log10_prefactor": 14.1}, {"step": "CH3* → CH3(g)", "rev-vdW-DF2": [2.17, 2.17, -5.7, -1.9, 0.8], "r²SCAN+rVV10": [2.07, 2.07, -4.6, -1.0, 1.6], "optB88-vdW": [2.15, 2.15, -5.4, -1.6, 1.0], "RPBE": [1.66, 1.66, -0.2, 2.7, 4.6], "log10_prefactor": 17.2}]}, "the_precursor_alone": {"about": "One dose and purge of the precursor on the clean face at 400 °C, in rev-vdW-DF2's simulation.", "gases_given_off_less_taken_up_per_nm2": {"H2(g)": 6.0, "Sc(acac)3(g)": -0.8, "CH3CCH(g)": 0.45, "C2H2(g)": 0.23, "CH3C(O)CHCCH2(g)": 0.0056}, "left_on_each_nm2": {"O*": 4.0, "C2*": 3.9, "C*": 0.48, "Sc(acac)*": 0.26, "Al*": 0.13, "Al(acac)*": 0.077}, "one_of_its_routes": "Sc(acac)3(g) → Sc(acac)* + 2 CH3CCH(g) + 3 H2(g) + 2 C2* + 4 O*", "steps": [{"step": "Sc(acac)3(g) → Sc(acac)3*", "values": "as above"}, {"step": "Sc(acac)3* → Sc(acac)2* + acac*", "values": "as above"}, {"step": "Sc(acac)2* → Sc(acac)* + acac*", "values": "as above"}, {"step": "acac* → CH3CCHC(CH3)O* + O*", "times": "2", "values": "as above"}, {"step": "CH3CCHC(CH3)O* → CH3CCHCCH3* + O*", "times": "2", "rev-vdW-DF2": [-1.7, 0.58, 7.4, 8.4, 9.1], "r²SCAN+rVV10": [-1.81, 0.58, 7.4, 8.4, 9.1], "optB88-vdW": [-1.76, 0.55, 7.7, 8.7, 9.3], "RPBE": [-1.49, 0.68, 6.3, 7.5, 8.4], "bonds_at_the_saddle": "C–O 1.81 Å", "log10_prefactor": 13.5}, {"step": "CH3CCHCCH3* → CH3CCHCCH2* + H*", "times": "2", "rev-vdW-DF2": [0.43, 0.95, 4.1, 5.6, 6.7], "r²SCAN+rVV10": [0.46, 1.02, 3.3, 4.9, 6.1], "optB88-vdW": [0.4, 0.95, 4.0, 5.6, 6.6], "RPBE": [0.52, 1.03, 3.2, 4.9, 6.1], "bonds_at_the_saddle": "C–H 1.73 Å", "log10_prefactor": 13.9}, {"step": "CH3CCHCCH2* → CH2CCHCCH2* + H*", "times": "2", "rev-vdW-DF2": [0.25, 0.86, 5.3, 6.6, 7.6], "r²SCAN+rVV10": [0.2, 0.91, 4.8, 6.2, 7.2], "optB88-vdW": [0.24, 0.88, 5.0, 6.4, 7.4], "RPBE": [0.31, 0.92, 4.6, 6.1, 7.1], "bonds_at_the_saddle": "C–H 1.65 Å", "log10_prefactor": 14.2}, {"step": "CH2CCHCCH2* → CH2CCH* + CH2C*", "times": "2", "rev-vdW-DF2": [0.2, 1.09, 2.6, 4.6, 5.9], "r²SCAN+rVV10": [0.21, 1.2, 1.5, 3.7, 5.2], "optB88-vdW": [0.11, 1.05, 3.1, 5.0, 6.3], "RPBE": [0.19, 1.18, 1.8, 3.9, 5.3], "bonds_at_the_saddle": "C–C 2.13 Å", "log10_prefactor": 14.2}, {"step": "CH2C* → CHC* + H*", "times": "2", "rev-vdW-DF2": [0.2, 1.01, 3.8, 5.5, 6.6], "r²SCAN+rVV10": [0.03, 1.01, 3.8, 5.4, 6.6], "optB88-vdW": [0.19, 1.06, 3.3, 5.0, 6.2], "RPBE": [0.46, 1.13, 2.6, 4.4, 5.7], "bonds_at_the_saddle": "C–H 1.57 Å", "log10_prefactor": 14.4}, {"step": "CHC* → C2* + H*", "times": "2", "rev-vdW-DF2": [-0.21, 0.88, 5.0, 6.4, 7.5], "r²SCAN+rVV10": [-0.19, 1.01, 3.7, 5.4, 6.5], "optB88-vdW": [-0.26, 0.89, 4.9, 6.4, 7.4], "RPBE": [-0.07, 0.99, 3.9, 5.5, 6.7], "bonds_at_the_saddle": "C–H 1.58 Å", "log10_prefactor": 14.2}, {"step": "CH2CCH* + H* → CH3CCH*", "times": "2", "rev-vdW-DF2": [-0.27, 0.73, 5.5, 6.9, 7.8], "r²SCAN+rVV10": [-0.25, 0.82, 4.6, 6.1, 7.2], "optB88-vdW": [-0.28, 0.76, 5.2, 6.6, 7.6], "RPBE": [-0.5, 0.7, 5.8, 7.1, 8.0], "bonds_at_the_saddle": "C–H 1.71 Å", "log10_prefactor": 13.3}, {"step": "CH3CCH* → CH3CCH(g)", "times": "2", "rev-vdW-DF2": [2.22, 2.22, -5.9, -1.9, 0.8], "r²SCAN+rVV10": [2.37, 2.37, -7.5, -3.2, -0.3], "optB88-vdW": [2.24, 2.24, -6.1, -2.1, 0.7], "RPBE": [1.42, 1.42, 2.5, 5.1, 6.8], "log10_prefactor": 17.6}, {"step": "2 H* → H2*", "times": "3", "note": "Its top is the highest of several saddles.", "rev-vdW-DF2": [0.59, 1.05, 2.3, 4.3, 5.6], "r²SCAN+rVV10": [0.71, 1.14, 1.3, 3.5, 4.9], "optB88-vdW": [0.6, 1.1, 1.8, 3.8, 5.2], "RPBE": [0.52, 1.03, 2.5, 4.4, 5.8], "bonds_at_the_saddle": "H–H 1.01 Å", "log10_prefactor": 13.5}, {"step": "H2* → H2(g)", "times": "3", "rev-vdW-DF2": [0.28, 0.28, 11.8, 12.1, 12.3], "r²SCAN+rVV10": [0.3, 0.3, 11.5, 11.9, 12.2], "optB88-vdW": [0.27, 0.27, 11.9, 12.2, 12.4], "RPBE": [0.09, 0.09, 13.0, 13.1, 13.1], "log10_prefactor": 14.6}]}, "by_thermodynamics": {"about": "Each reactant's most favourable overall reaction by itself or with the film, whatever its rate, among the calculated solids and this network's gases, by rev-vdW-DF2's free energy at 300 °C.", "Sc(acac)3": {"reaction": "20/3 Al3Sc(s) + Sc(acac)3(g) → 5 Al4C3(s) + 2 Sc2O3(s) + 11/3 ScH2(s) + 41/6 H2(g)", "electronic energy, and free energy at 200, 300 and 400 °C with each gas at 1 bar, in eV": {"rev-vdW-DF2": [-19.54, -23.54, -23.83, -24.15], "r²SCAN+rVV10": [-22.09, -26.09, -26.38, -26.7], "optB88-vdW": [-23.13, -27.12, -27.42, -27.74], "RPBE": [-10.64, -14.64, -14.93, -15.25]}, "agreement": "The functionals agree on the sign at 300 °C, where they differ by up to 12.49 eV, or 54% of its mean size."}, "AlH(CH3)2": {"reaction": "5/9 Al3Sc(s) + AlH(CH3)2(g) → 2/3 Al4C3(s) + 5/9 ScH2(s) + 53/18 H2(g)", "electronic energy, and free energy at 200, 300 and 400 °C with each gas at 1 bar, in eV": {"rev-vdW-DF2": [-0.79, -1.8, -1.91, -2.03], "r²SCAN+rVV10": [-0.9, -1.91, -2.02, -2.13], "optB88-vdW": [-1.01, -2.03, -2.14, -2.25], "RPBE": [0.39, -0.63, -0.74, -0.85]}, "agreement": "The functionals agree on the sign at 300 °C, where they differ by up to 1.40 eV, or 82% of its mean size."}}, "decomposition_in_the_gas": {"method": "Single points in Gaussian bases in our DFT code, on PBE0-D3(BJ) structures, for the single steps that a search with the learned potential OrbMol-v2 found likeliest. Saddles have transition-state theory's rates, and bonds that break without one a ceiling, from rejoining at every collision. The rates are for 10 Pa of the vapour in 100 Pa of N2, and are forward ones alone, so less is lost where the products rejoin. Surfaces, chains and routes of several steps aren't counted, and can be far faster. Against 5 measured rates of silanes' and aluminium alkyls' eliminations at high pressure, the rates were off by a mean factor of 18.1 in ωB97M-V, 19.8 in PBE0-D3(BJ) and 86.0 in r²SCAN-D4. As free-energy barriers, in ωB97M-V, 8 differences between them of over 0.2 eV (0.68 on average) were 29% off, and 100% had the right sign. So ωB97M-V missed our pass mark (tenfold, with differences under 50% off and 85% right in sign). No transition metal's rate was checked, nor the slowing at low pressure. These rates aren't in the simulation.", "Sc(acac)3": {"fastest_at_400_°C": "Sc(acac)3 → Sc(CH3C(O)CHC(CH2)O)(acac) + Hacac", "log10 of a ceiling on the calculated channels' forward rate per second at 200, 300 and 400 °C": {"ωB97M-V": [-12.7, -7.0, -3.0], "PBE0-D3(BJ)": [-10.7, -5.3, -1.6], "r²SCAN-D4": [-11.4, -6.0, -2.1], "ωB97M(2)": [-13.0, -7.3, -3.2]}}, "AlH(CH3)2": {"fastest_at_400_°C": "AlH(CH3)2 → AlH(CH3) + CH3", "log10 of a ceiling on the calculated channels' forward rate per second at 200, 300 and 400 °C": {"ωB97M-V": [-20.9, -14.0, -9.5], "PBE0-D3(BJ)": [-19.9, -12.5, -7.8], "r²SCAN-D4": [-18.8, -11.5, -6.9], "ωB97M(2)": [-21.1, -13.9, -9.3], "CCSD(T)": [-20.2, -13.2, -8.7]}, "notes_on_the_results": {"doubts": ["The splitting of Al2H2(CH3)4 or Al3H3(CH3)6 isn't counted as decomposition. In ωB97M-V, under 0.1% of the formula units in 10 Pa are single AlH(CH3)2 at 100 °C, and 99.9% at 400 °C. The total lacks their reactions with each other, and the oligomers' own channels."]}}}}, "simulated_growth": {"about": "Simulated every 25 °C. Growth is the metal's atoms a nm² in the last cycle, and counts from 0.15. It's unlimited, as in chemical vapour deposition, if it's over 30 or if a dose of the precursor by itself still deposits over a quarter as much after 200 to 1,900 s of it, on the shared steps, which lack any traps or routes that this cycle's add. That deposit may then still be changing, by tenfold or more. What one reactant deposits otherwise is named at about that share, and etching is a net loss of the metal. Such rates assume an endless supply of gas. Self-limited growth needn't be saturated, since the cycle may clear the residues that stop a reactant by itself. A window is where growth is self-limited, the metal's share of the deposit is within 9 at.% of the film's, the precursor doesn't go on depositing with its residues, and no foreign solid is named. One is named only if it's favoured at the end of every dose (in unlimited growth, of the precursor's), among the elements and the incomplete set of compounds, nearly all binary, that were calculated. The face also has to hold over one atom a nm² of each of its foreign elements, even if only in whole ligands, so a solid may be favoured within a window too. Of several, the one that gains most for each of its atoms is named, though another may be more stable. All four functionals put every checked deposition from a halide, a carbonyl or RuO4 too far uphill, by about half of its enthalpy's mean size, so a lack of growth, or etching, may be false even where they agree.", "doubt": "The precursor's carbon has no sink in the model's main runs, so any that stays shuts the face, and limits the growth by assumption. A lack of deposition by the precursor alone, or a window's upper end, is therefore no sign that it's stable. In the other limit, if its carbon can also become graphite with no barrier, which may be too easy, the precursor alone still stops up to 650 °C in rev-vdW-DF2. Other residues, or fragments that don't reach bare C, can still shut the face, so that is no sign of stability either.", "rev-vdW-DF2": {"outcomes": {"50 °C": "no growth of Al3Sc, with solid Sc2O3 favoured", "75 °C": "no growth of Al3Sc, with solid Al2O3 favoured", "100 °C": "no growth of Al3Sc, with solid Al2O3 favoured; the co-reactant by itself, from the clean face, goes on depositing its own metal", "125 to 650 °C": "the cycles deposit an excess of the co-reactant's metal, with solid C favoured; the co-reactant by itself, from the clean face, goes on depositing its own metal"}, "°C": [100, 150, 200, 250, 300, 350, 400], "Sc in a cycle": [0, 0, 0, 0, 0, 0, 0], "Al in a cycle": [0.61, 25, 670, 9800, 81000, 330000, 600000], "Sc from the precursor alone, with no sink for its carbon": [0, 0, 0, 0, 0, 0, 0], "Sc from the precursor alone, if its residues can form solids, and its carbon graphite, with no barrier": [0, 0, 0, 0, 0, 0.016, 0.012], "atoms from AlH(CH3)2 alone, in one dose after a long exposure of the clean face": [0.54, 25, 670, 9800, 81000, 330000, 610000], "C left in broken ligands by its first dose": [8.2, 8.1, 6.8, 6.8, 6.9, 7.2, 8.4], "at_100_°C_where_the_cycles_give_no_growth": {"left_on_each_nm2": {"Al*": 14, "Al(CH3)*": 6.9, "O*": 3.1, "CH3CCHCCH3*": 1.6}}}, "r²SCAN+rVV10": {"outcomes": {"50 to 100 °C": "no growth of Al3Sc, with solid Sc2O3 favoured", "125 °C": "no growth of Al3Sc, with solid Al2O3 favoured", "150 °C": "no growth of Al3Sc, with solid C favoured; the co-reactant by itself, from the clean face, goes on depositing its own metal", "175 to 650 °C": "the cycles deposit an excess of the co-reactant's metal, with solid C favoured; the co-reactant by itself, from the clean face, goes on depositing its own metal"}, "°C": [100, 150, 200, 250, 300, 350, 400], "Sc in a cycle": [0, 0, 0, 0, 0, 0, 0], "Al in a cycle": [0, 0.84, 20, 360, 4200, 36000, 220000], "Sc from the precursor alone, with no sink for its carbon": [0, 0, 0, 0, 0, 0, 0.0094], "Sc from the precursor alone, if its residues can form solids, and its carbon graphite, with no barrier": [0, 0, 0, 0, 0, 0, 0.017], "atoms from AlH(CH3)2 alone, in one dose after a long exposure of the clean face": [0, 0.59, 20, 360, 4200, 36000, 220000], "C left in broken ligands by its first dose": [8.2, 8.1, 7.8, 6.7, 6.7, 6.8, 7.1], "at_150_°C_where_the_cycles_give_no_growth": {"left_on_each_nm2": {"Al*": 14, "Al(CH3)*": 7.7, "O*": 3.2, "CH3CCHCCH3*": 1.6}}}, "optB88-vdW": {"outcomes": {"50 °C": "no growth of Al3Sc, with solid Sc2O3 favoured", "75 °C": "no growth of Al3Sc, with solid Al2O3 favoured", "100 °C": "no growth of Al3Sc, with solid Al2O3 favoured; the co-reactant by itself, from the clean face, goes on depositing its own metal", "125 °C": "the cycles deposit an excess of the co-reactant's metal, with solid Al2O3 favoured; the co-reactant by itself, from the clean face, goes on depositing its own metal", "150 to 650 °C": "the cycles deposit an excess of the co-reactant's metal, with solid C favoured; the co-reactant by itself, from the clean face, goes on depositing its own metal"}, "°C": [100, 150, 200, 250, 300, 350, 400], "Sc in a cycle": [0, 0, 0, 0, 0, 0, 0], "Al in a cycle": [0.62, 31, 780, 8600, 38000, 87000, 130000], "Sc from the precursor alone, with no sink for its carbon": [0, 0, 0, 0, 0, 0, 0], "Sc from the precursor alone, if its residues can form solids, and its carbon graphite, with no barrier": [0, 0, 0, 0, 0, 0.019, 0.0071], "atoms from AlH(CH3)2 alone, in one dose after a long exposure of the clean face": [0.61, 31, 780, 8600, 38000, 88000, 130000], "C left in broken ligands by its first dose": [8.3, 8.0, 6.9, 6.9, 6.8, 7.2, 8.8], "at_100_°C_where_the_cycles_give_no_growth": {"left_on_each_nm2": {"Al*": 14, "Al(CH3)*": 6.2, "O*": 3.2, "H*": 1.9}}}, "RPBE": {"outcomes": {"50 to 125 °C": "no growth of Al3Sc", "150 °C": "no growth of Al3Sc, with solid C favoured; the co-reactant by itself, from the clean face, goes on depositing its own metal", "175 to 650 °C": "the cycles deposit an excess of the co-reactant's metal, with solid C favoured; the co-reactant by itself, from the clean face, goes on depositing its own metal"}, "°C": [100, 150, 200, 250, 300, 350, 400], "Sc in a cycle": [0, 0, 0, 0, 0, 0, 0], "Al in a cycle": [0, 0.38, 11, 120, 1000, 2500, 5200], "Sc from the precursor alone, with no sink for its carbon": [0, 0, 0, 0, 0, 0, 0], "Sc from the precursor alone, if its residues can form solids, and its carbon graphite, with no barrier": [0, 0, 0, 0, 0, 0, 0], "atoms from AlH(CH3)2 alone, in one dose after a long exposure of the clean face": [0, 0.26, 11, 120, 1000, 2500, 5200], "C left in broken ligands by its first dose": [0, 0, 0, 0, 0, 0, 0], "at_150_°C_where_the_cycles_give_no_growth": {"left_on_each_nm2": {"Al*": 14, "Al(CH3)*": 6.7, "CH2*": 0.14}}}, "rev-vdW-DF2, if every adsorbate crowds every other": {"50 to 75 °C": "no growth of Al3Sc, with solid Al2O3 favoured", "100 °C": "no growth of Al3Sc, with solid Al2O3 favoured; the co-reactant by itself, from the clean face, goes on depositing its own metal", "125 to 175 °C": "no growth of Al3Sc, with solid C favoured; the co-reactant by itself, from the clean face, goes on depositing its own metal", "200 to 300 °C": "the cycles deposit an excess of the co-reactant's metal, with solid C favoured; the co-reactant by itself, from the clean face, goes on depositing its own metal", "325 to 475 °C": "the cycles deposit an excess of the co-reactant's metal, with solid Al2O3 favoured; the co-reactant by itself, from the clean face, goes on depositing its own metal", "500 to 650 °C": "the cycles deposit an excess of the co-reactant's metal, with solid C favoured; the co-reactant by itself, from the clean face, goes on depositing its own metal"}}, "one_simulated_cycle": {"about": "Cycle 9 of rev-vdW-DF2's simulation at 400 °C, on each nm². Only the largest amounts are given.", "doses": [{"dose": "Sc(acac)3", "gases_given_off_less_taken_up": {"H2(g)": 0.024, "CH3(g)": 0.015, "Al(CH3)3(g)": 0.0069}, "left_after_its_purge": {"Al*": 14, "C2*": 4.5, "O*": 4.2, "C*": 0.44, "Al(CH3)*": 0.12}, "change_in_solids": {"Al(s)": 0.048}}, {"dose": "AlH(CH3)2", "gases_given_off_less_taken_up": {"AlH(CH3)2(g)": -1800000, "Al(CH3)3(g)": 1200000, "H2(g)": 910000, "CH3CCH(g)": 6100, "[AlH(CH3)2]2(g)": -5900, "C2H2(g)": 1700, "C2H4(g)": 770}, "left_after_its_purge": {"Al*": 14, "C2*": 4.5, "O*": 4.2, "C*": 0.47, "Al(CH3)*": 0.18}, "change_in_solids": {"Al(s)": 600000}}]}, "simulated_window_up_to_400_°C": {"rev-vdW-DF2": "none", "r²SCAN+rVV10": "none", "optB88-vdW": "none", "RPBE": "none", "agreement": "No functional has one.", "rev-vdW-DF2, if every adsorbate crowds every other": "none"}}